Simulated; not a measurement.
{"material": "amorphous Si₅₉Sr₃₄B₇ oxynitride with 14% N", "family": "silicate glasses and oxynitrides", "design": {"base": "Si", "second": "B", "second_percent": 7, "third": "Sr", "third_percent": 34, "fourth": null, "fourth_percent": 0, "nitrogen": 14}, "nominal_atomic_percent": {"B": 2.78, "N": 8.44, "O": 51.86, "Si": 23.42, "Sr": 13.5}, "method": "One cell of this glass, which learned potentials quenched from the melt and DFT then relaxed. One cell's values scatter about the glass's. Springs kept the hot anions from pairing. So fast a quench leaves more disorder than a real glass has, and the composition may really crystallise or unmix. VASP then calculated the cells in r²SCAN+rVV10 at one k-point, without spin. A cell counts as relaxed if no force is over 0.15 eV/Å. A learned potential proposes how the ions follow a strain or a field, and directions in which it slides are pinned. That can leave one cell's modulus a fifth too high. The moduli are Voigt's averages, an upper bound. Neighbours are counted within 1.32 times the cation's usual distance to its three nearest anions, and their means are over the cations. The mean bond length averages each kind of bond's median. The formation energy is from the elements' crystals and molecules, whose runs had their own cutoff and k-meshes, with no correction. The electrons' responses are plain r²SCAN's. The spectrum is of independent electrons on a finer mesh, with the empty bands raised by HSE06's shift. Tauc's line is fitted where α is 30,000 to 200,000 per cm, and no gap is given where it ends well below the cells' lowest transitions. The index is at 633 nm, from ε∞ in a finite field, with that spectrum's dispersion.", "check_against_measurements": {"summary": "Against measurements on dense films and bulk glasses of oxides and oxynitrides, this method's mean error, and its root-mean-square error in a change, were: density 1% low and 5% (45 cases); Young's modulus 18% low and 21% (29 cases); index 1% high and 3% (34 cases); dielectric constant κ 3% low and 37% (76 cases); Tauc gap 13% low and 23% (31 cases, and 1 with no value). Over amorphous materials of all sorts, they were 1% high and 2% for 50 bond lengths, and 1% high and 13% for 53 coordination numbers. No formation energy or thermal conductivity was compared.", "properties": {"density": {"bar": "met", "least_change_taken_as_resolved": "12%"}, "Young's modulus": {"bar": "missed, with an error in a change of 21% (23% among films), against a bar of 11% and 64% for predicting no change", "least_change_taken_as_resolved": "26%"}, "refractive index": {"bar": "missed, with an error in a change of 4.1% among films, against a bar of 3.5% and 19% for predicting no change", "least_change_taken_as_resolved": "7%"}, "dielectric constant κ": {"bar": "missed, with an error in a change of 37% (45% among films), against a bar of 15% and 90% for predicting no change", "least_change_taken_as_resolved": "57%"}, "Tauc gap": {"bar": "missed, with an error in a change of 23%, against a bar of 9% and 39% for predicting no change", "least_change_taken_as_resolved": "26%"}, "mean bond length": {"bar": "missed, with an error in a change of 2.7% among films, against a bar of 2% and 22% for predicting no change", "least_change_taken_as_resolved": "4%"}, "mean coordination number": {"bar": "missed, with an error in a change of 13% (15% among films), against a bar of 10% and 69% for predicting no change", "least_change_taken_as_resolved": "17%"}}}, "atoms_in_the_cell": {"B": 3, "N": 9, "O": 53, "Si": 24, "Sr": 14}, "density_g_per_cm3": 3.365, "youngs_modulus_gpa": 70.071, "mean_coordination": 4.902, "mean_bond_length_angstrom": 2.102, "formation_energy_ev_per_atom": -2.816, "static_dielectric_constant": 8.681, "refractive_index": 1.669, "tauc_gap_ev": 5.732, "bulk_modulus_gpa": 50.736, "shear_modulus_gpa": 27.591, "electronic_dielectric_constant": 2.734, "hse06_gap_between_levels_at_gamma_ev": 4.545, "failures": [], "structure_from_the_learned_potential": {"cubic_cell_side_angstrom": 11.303, "positions_angstrom": {"B": [[3.278, 4.28, 0.572], [4.875, 6.858, 8.87], [9.764, 3.801, 2.485]], "N": [[4.781, 8.263, 8.857], [3.897, 5.146, 1.46], [3.329, 10.104, 10.813], [4.725, 11.017, 8.557], [10.448, 11.041, 3.194], [1.695, 4.724, 3.203], [0.691, 0.494, 5.541], [1.122, 1.816, 3.178], [4.994, 1.18, 11.217]], "O": [[1.549, 4.938, 8.188], [11.048, 11.065, 0.403], [7.525, 2.534, 5.233], [9.975, 4.523, 7.705], [0.478, 2.471, 7.523], [5.552, 10.139, 3.811], [10.13, 7.813, 10.653], [6.206, 7.102, 5.036], [3.428, 2.586, 3.144], [9.175, 6.751, 1.835], [9.741, 9.611, 7.357], [7.866, 6.821, 7.052], [3.851, 6.129, 8.156], [2.633, 0.8, 1.122], [10.044, 4.83, 3.42], [6.508, 5.215, 3.135], [0.346, 5.985, 1.03], [2.559, 1.343, 9.872], [8.841, 6.807, 4.52], [2.386, 7.22, 2.381], [9.476, 9.26, 1.527], [7.135, 0.561, 9.709], [9.197, 2.09, 7.242], [7.215, 10.264, 7.661], [6.393, 1.313, 7.165], [11.202, 7.239, 3.656], [6.555, 3.384, 0.381], [2.228, 10.08, 7.823], [1.974, 8.772, 4.336], [5.781, 3.014, 9.178], [7.948, 9.007, 5.466], [4.065, 6.068, 4.057], [10.223, 2.785, 9.677], [5.552, 7.56, 2.449], [5.903, 9.883, 10.745], [1.901, 3.897, 0.606], [3.966, 3.675, 10.832], [7.647, 7.826, 0.135], [10.06, 2.058, 4.635], [5.336, 3.59, 6.328], [3.336, 11.303, 3.5], [4.067, 10.584, 5.979], [5.285, 1.336, 4.765], [2.84, 1.309, 7.061], [5.945, 6.145, 9.337], [10.86, 3.546, 1.609], [7.298, 0.28, 1.087], [8.524, 0.127, 5.62], [1.765, 7.08, 6.725], [0.78, 9.164, 1.925], [1.623, 7.241, 9.414], [8.645, 3.147, 2.316], [1.839, 3.113, 5.454]], "Si": [[10.312, 2.994, 8.08], [8.461, 10.098, 6.593], [11.209, 0.911, 4.1], [1.209, 8.108, 3.112], [6.339, 0.107, 11.129], [4.609, 11.156, 4.55], [4.546, 9.653, 9.71], [9.808, 6.44, 3.267], [3.075, 5.778, 2.761], [5.659, 6.46, 3.602], [2.189, 6.427, 8.166], [6.027, 2.247, 5.916], [10.803, 10.25, 1.773], [0.823, 4.646, 1.653], [6.335, 0.201, 8.3], [8.885, 1.723, 5.691], [2.005, 3.164, 3.82], [1.378, 1.717, 6.383], [7.741, 7.373, 5.581], [3.413, 0.504, 10.93], [5.393, 2.829, 10.705], [3.394, 11.087, 7.447], [2.635, 1.191, 2.668], [9.153, 7.909, 0.623]], "Sr": [[7.892, 10.254, 3.145], [4.005, 9.248, 1.925], [0.687, 1.874, 11.135], [3.887, 8.0, 5.991], [0.954, 9.362, 10.135], [0.561, 9.403, 6.207], [7.526, 8.193, 9.12], [0.325, 5.18, 5.987], [11.162, 5.699, 10.001], [6.226, 2.982, 2.779], [8.675, 2.071, 0.159], [3.536, 3.431, 8.267], [6.242, 5.95, 0.638], [7.149, 4.572, 7.818]]}}, "structure_relaxed_by_dft": {"cubic_cell_side_angstrom": 11.279, "positions_angstrom": {"B": [[3.275, 4.261, 0.572], [4.887, 6.844, 8.848], [9.732, 3.779, 2.507]], "N": [[4.786, 8.246, 8.819], [3.892, 5.115, 1.467], [3.334, 10.069, 10.791], [4.723, 10.993, 8.535], [10.422, 11.013, 3.192], [1.687, 4.718, 3.203], [0.681, 0.493, 5.538], [1.117, 1.817, 3.176], [4.987, 1.173, 11.203]], "O": [[1.537, 4.928, 8.179], [11.013, 11.054, 0.392], [7.502, 2.547, 5.213], [9.955, 4.537, 7.688], [0.481, 2.468, 7.529], [5.533, 10.099, 3.797], [10.078, 7.79, 10.61], [6.191, 7.092, 5.025], [3.432, 2.581, 3.136], [9.151, 6.717, 1.823], [9.736, 9.587, 7.348], [7.859, 6.806, 7.044], [3.85, 6.106, 8.15], [2.622, 0.791, 1.119], [10.023, 4.815, 3.439], [6.505, 5.203, 3.124], [0.333, 5.969, 1.034], [2.557, 1.326, 9.844], [8.82, 6.812, 4.507], [2.384, 7.198, 2.354], [9.461, 9.231, 1.527], [7.129, 0.588, 9.699], [9.175, 2.102, 7.227], [7.22, 10.257, 7.665], [6.385, 1.32, 7.14], [11.179, 7.232, 3.642], [6.558, 3.368, 0.356], [2.214, 10.058, 7.816], [1.999, 8.749, 4.309], [5.747, 2.991, 9.133], [7.92, 9.0, 5.465], [4.056, 6.047, 4.054], [10.194, 2.812, 9.669], [5.522, 7.543, 2.437], [5.914, 9.862, 10.703], [1.891, 3.883, 0.606], [3.96, 3.663, 10.801], [7.608, 7.809, 0.146], [10.044, 2.076, 4.623], [5.294, 3.591, 6.298], [3.319, 11.274, 3.494], [4.051, 10.556, 5.969], [5.272, 1.326, 4.746], [2.841, 1.309, 7.052], [5.96, 6.131, 9.316], [10.83, 3.524, 1.624], [7.291, 0.275, 1.102], [8.516, 0.136, 5.607], [1.765, 7.071, 6.72], [0.791, 9.152, 1.907], [1.634, 7.225, 9.418], [8.61, 3.128, 2.334], [1.843, 3.107, 5.454]], "Si": [[10.286, 3.003, 8.068], [8.454, 10.089, 6.585], [11.182, 0.91, 4.098], [1.214, 8.089, 3.09], [6.337, 0.106, 11.112], [4.591, 11.123, 4.539], [4.549, 9.627, 9.683], [9.783, 6.422, 3.262], [3.068, 5.759, 2.757], [5.647, 6.443, 3.593], [2.191, 6.415, 8.161], [6.003, 2.25, 5.893], [10.781, 10.233, 1.765], [0.813, 4.627, 1.656], [6.328, 0.218, 8.287], [8.864, 1.736, 5.673], [2.007, 3.159, 3.817], [1.374, 1.712, 6.378], [7.723, 7.366, 5.573], [3.408, 0.489, 10.911], [5.382, 2.81, 10.67], [3.388, 11.062, 7.44], [2.62, 1.189, 2.663], [9.12, 7.885, 0.627]], "Sr": [[7.87, 10.222, 3.144], [3.97, 9.226, 1.926], [0.691, 1.878, 11.091], [3.89, 7.98, 5.977], [0.952, 9.364, 10.082], [0.567, 9.377, 6.172], [7.559, 8.181, 9.107], [0.323, 5.182, 5.971], [11.126, 5.691, 9.976], [6.199, 2.97, 2.758], [8.685, 2.055, 0.183], [3.508, 3.425, 8.242], [6.21, 5.929, 0.625], [7.111, 4.559, 7.786]]}}, "run_times": ["melt and quench on the learned potential PET-MAD-S 1.6 (with VASP's single points, to correct its pressure), 6 runs (96 to 103 atoms): 2,981 to 6,020 s each on 4 vCPUs (AMD EPYC, Intel Xeon).", "r²SCAN+rVV10 relaxation in VASP, 6 runs (96 to 103 atoms): 315 to 2,071 s each on 16 vCPUs (AMD EPYC, Intel Xeon).", "r²SCAN response to a field in VASP, 4 runs (101 to 103 atoms): 1,260 to 1,523 s each on 16 vCPUs (AMD EPYC).", "r²SCAN+rVV10 force constants in VASP, 4 runs (101 to 103 atoms): 584 to 952 s each on 16 vCPUs (AMD EPYC, Intel Xeon).", "r²SCAN+rVV10 elastic constants in VASP, with no result: 1,015 s on 16 vCPUs (AMD EPYC).", "HSE06 levels in VASP, 4 runs (101 to 103 atoms): 232 to 309 s each on 16 vCPUs (AMD EPYC).", "r²SCAN optical spectrum in VASP, 4 runs (101 to 103 atoms): 386 to 692 s each on 16 vCPUs (AMD EPYC, Intel Xeon).", "r²SCAN+rVV10 elastic constants in VASP, 5 runs (96 to 103 atoms): 659 to 1,280 s each on 16 vCPUs (AMD EPYC, Intel Xeon)."]}